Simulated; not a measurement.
{"formula": "YMg2Pd9", "space_group": "R-3m", "property": "optical response and colour of a metal", "method": {"name": "r²SCAN", "program": "dft", "known_error": "In our tests on 21 metals, its reflectance near 633 nm missed the measured one by 4 percentage points in the median, but by 19 to 28 in copper, TiN and AuAl₂, and in an earlier test by 38 in VN."}, "notes": ["The spectrum is that of independent particles, without local fields or spin–orbit coupling. The free electrons' damping isn't calculated, but taken as 0.1 eV. The transitions between bands are smeared by 0.1 eV, and their lifetimes, which would smooth peaks and dips, are left out.", "A reflectance is a flat surface's at normal incidence, and the colour is that of its mirror reflection in daylight. They and ε are means over polarisations. The film is free-standing and has that mean ε, and the sunlight is AM1.5G. The sphere is far smaller than the wavelength, and a value for a range is a mean over photon energy.", "The lowest plasmon is taken as the first energy at which ε₁ rises through zero with an ε₂ under 2, or under 5 if that zero is sharp. The strongest peak of energy loss can lie far higher. Over 8 eV ε₁ often grazes zero, so the plasmon can be many eV wide, and another zero could have counted. Its energy hasn't been tested against measurement."], "caution": "The crystal's structure or ground state is in some doubt; see the notes after the results.", "structure": {"cell": {"a": 5.223, "c": 26.269}, "sites": [["Y", "3a", 0, 0, 0], ["Mg", "6c", 0, 0, 0.1441], ["Pd", "3b", 0, 0, 0.5], ["Pd", "6c", 0, 0, 0.3335], ["Pd", "18h", 0.1649, 0.8351, 0.247]], "relaxed_in": "r²SCAN", "starting_structure": "a guess, made by putting other elements into a known structure and scaling its cell"}, "values": {"unscreened_plasma_energy_of_free_electrons_eV": 3.82, "least_unscreened_plasma_energy_over_polarisations_eV": 3.15, "polarisation_of_plasmon_and_onset": "across c", "lowest_plasmon_eV": 8.68, "interband_onset_eV": null, "reflectance_percent": {"450 nm": 56, "550 nm": 60, "633 nm": 64, "650 nm": 64}, "permittivity_at_633_nm": {"ε1": -9.1, "ε2": 17}, "interband_ε2": {"0.5 eV": 99, "0.75 eV": 74, "1 eV": 43, "1.25 eV": 32, "1.5 eV": 25, "2 eV": 17, "3 eV": 11, "5 eV": 5.4}, "plasmonic_quality_−ε1/ε2_at_633_nm": 0.53, "colour_CIELAB": {"L*": 82, "a*": 1, "b*": 4, "C*": 4}, "sunlight_absorbed_by_an_opaque_piece_percent": 33, "daylight_through_a_10_nm_film_percent": 27, "width_of_hyperbolic_range_eV": 0.0, "absorption_of_a_small_sphere_in_water_um2_per_um3": {"400 to 700 nm": 19, "700 to 1350 nm": 4.4}, "mean_interband_ε2_from_800_to_2500_nm": 53}, "ground_state": {"method": "r²SCAN", "program": "dft", "energy_above_hull_meV_per_atom": 141, "magnetic_order": "none"}, "notes_on_the_results": {"notes": ["The free electrons' plasma energy is 3.82 eV (4.1 across c and 3.2 along c). The plasmon is given for light polarised across c, where the crystal conducts best. With the transitions between bands, the lowest plasmon lies at 8.68 eV, where that polarisation's ε₁ rises through zero and ε₂, with the free electrons' part, is 1.5.", "For light polarised across c, the ε₂ of the transitions between bands is already over 1 at 0.3 eV, the lowest energy that is looked at, so no onset is given. A clear window, in which it stays under 1 just above the plasmon, is looked for only where the plasmon lies under 5 eV.", "At 633 nm, depending on the polarisation, it reflects 61% across c and 68% along c, a contrast of 7 points.", "The absorption of a small sphere of it in water has no strong, clear peak between 0.5 and 5 eV, but rises to 96 μm² per μm³ by 5 eV. The sphere's plasmon needs ε₁ near −3.5 and a small ε₂.", "From 0.38 eV to 0.60 eV, ε₁ is negative for one polarisation and positive for another. But to count as hyperbolic it has to be larger in size than ε₂ in both, and no such range is 0.05 eV wide. Within that stretch it comes nearest at 0.48 eV, where ε is −54 + 103i across c and 42 + 121i along c.", "The remaining notes are on the crystal's structure and ground state.", "Another structure of this formula, one from Alexandria in space group P4/mmm, lies 123 meV per atom below the crystal."]}, "run_times": {"this_property": ["r²SCAN single point with independent-particle optics (12 atoms, 338 k-points, 169-point k-mesh for the optics, 210 bands, k·p interpolation between the k-points): 2.4 min on 4 vCPUs (Intel Xeon)."]}}